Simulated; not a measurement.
{"formula": "Y3Mg3CuGa2", "space_group": "P-62m", "property": "Bader charges", "method": {"name": "r²SCAN, with Bader's analysis of the density", "program": "our DFT code", "known_error": "In our tests on over 100 crystals, our DFT code's and VASP's mean charges of an element differed by 0.01 e in the median, and by about 0.3 e at most, in perchlorates, where our DFT code's match a calculation with all the electrons."}, "notes": ["A Bader charge is not an oxidation state: in a salt it's usually smaller, and in an alloy it also counts how the atoms share the space.", "Our own script averages the atoms' charges, and gives any maximum of the density on a bond between two like atoms of a non-metal or metalloid to those atoms.", "Electrons between the atoms, as in an electride, count as an atom's unless the density has a maximum there."], "structure": {"cell": {"a": 7.3, "c": 4.304}, "sites": [["Y", "3f", 0.4147, 0, 0], ["Mg", "3g", 0.7593, 0, 0.5], ["Cu", "1a", 0, 0, 0], ["Ga", "2d", "1/3", "2/3", 0.5]], "relaxed_in": "r²SCAN", "starting_structure": "a calculated one from the Open Quantum Materials Database"}, "values": {"mean_charges_e": {"Y": 1.51, "Mg": 1.31, "Cu": -3.16, "Ga": -2.65}, "mean_basin_volumes_Å3": {"Y": 18.1, "Mg": 8.6, "Cu": 41.5, "Ga": 38.6}}, "ground_state": {"method": "r²SCAN", "program": "our DFT code", "energy_above_hull_meV_per_atom": 0, "magnetic_order": "none"}, "run_times": {"this_property": ["Our DFT code, r²SCAN single point with Bader charges (9 atoms, 588 k-points): 40 s on 4 vCPUs (AMD EPYC)."]}}